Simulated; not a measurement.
{"formula": "Cs3Ce2ScTe6", "space_group": "C2/m", "property": "magnetic ordering temperature, exchange couplings and magnons", "method": {"name": "r²SCAN+rVV10 fit to collinear orders' energies, with a classical Monte Carlo", "program": "The DFT code and UppASD 6.0.2", "known_error": "Our tests had too few crystals with such spins to give its error."}, "notes": ["The couplings are from the energies of collinear orders, with the relaxed crystal held. 16 runs were made, in cells of up to 24 atoms. The k-meshes have 24 to 45 points.", "The Curie–Weiss temperature is much rougher than an ordering temperature, and can have the wrong sign where couplings compete.", "With the same couplings, quantum spins S would have mean-field and Curie–Weiss temperatures (S + 1)/S times as large as these classical ones.", "The remaining notes are on the crystal's structure and ground state.", "r²SCAN leaves the 4f electron of trivalent Ce at the Fermi level, which can make an insulator a metal. A partly filled 4f shell has several states in r²SCAN, and a calculation can end in one that is up to 0.1 eV per atom above the lowest.", "r²SCAN+rVV10 can choose the wrong magnetic order, or give one to a crystal that really has none."], "caution": "Some of these results are doubtful; see the notes after them.", "structure": {"cell": {"a": 7.915, "b": 13.703, "c": 9.215, "beta": 106.66}, "sites": [["Cs", "2a", 0, 0, 0], ["Cs", "4g", 0, 0.3262, 0], ["Ce", "4h", 0, 0.1659, 0.5], ["Sc", "2d", 0, 0.5, 0.5], ["Te", "4i", 0.2515, 0, 0.6939], ["Te", "8j", 0.22, 0.3433, 0.6902]], "relaxed_in": "r²SCAN+rVV10", "starting_structure": "a calculated one from the Alexandria database"}, "values": {"neel_temperature_K": null}, "ground_state": {"method": "r²SCAN+rVV10", "program": "dft", "energy_above_hull_meV_per_atom": 15, "magnetic_order": "antiferromagnetic"}, "notes_on_the_results": {"notes": ["Those differ slightly, which adds to the error of any difference between the runs, and can by itself fail a check.", "Because of the f moments of Ce, none of the figures below is given as a value.", "They are fitted to E = −Σ J e·e over pairs of unit vectors, so a positive J favours parallel spins. There are 7 couplings, out to 9.2 Å, which take in those of longer bonds. Of the couplings, 2 are too small to tell from none, and taken as none. The fit has no separate term for one bond within that reach, at 9.16 Å, so its coupling is either missing or taken in by others. The fit misses the energies by 0.01 meV per spin, where those energies span 1.0 meV per spin. The spins are Ce 1.0 μB, by the orders' net moments. Spin–orbit coupling is left out, and the functional describes the f moments of Ce badly, so what follows may be far from the truth.", "The chief couplings in meV, each with the first atom's number of such neighbours and how their spins lie: Ce–Ce −0.27 (1 at 4.55 Å, opposed), −0.29 (2 at 4.58 Å, opposed), +0.01 (6 at 7.91 Å, parallel), −0.09 (2 at 9.13 Å, opposed).", "All of one atom's couplings add up to: Ce +1.12 meV. In such a sum each counts as positive where it favours this order. In the model, parallel spins lie 1.0 meV per spin above this order, with the structure held.", "In the model this order is stable against every small turn, so no spiral, canting or other order lies lower.", "In a classical Monte Carlo (UppASD) it orders at 2.1 K, against 4.3 K in mean field. In one direction its order has next to no stiffness, since its layers or chains are hardly coupled or since couplings cancel, and a lone layer or chain of such spins never quite orders. So the Monte Carlo's figure is only an estimate: the temperature at which the order spreads across the finite sample that was simulated, or across one of its layers. Whether and where the real crystal orders would depend on its anisotropy and on quantum fluctuations, which are left out. The Curie–Weiss temperature is −3.7 K for these classical spins.", "Magnons, by UppASD's linear spin-wave theory without anisotropy: their band is 2.3 meV wide, and long waves travel at 1.5 km/s in the fastest direction. The long waves' speed in the slowest direction couldn't be settled.", "The remaining notes are on the crystal's structure and ground state.", "Beside the open 4f shell of trivalent Ce, the gap in r²SCAN+rVV10 usually opens at the 4f levels, and one of this size was typically a third of HSE06's in our tests."]}, "run_times": {"this_property": ["r²SCAN+rVV10 single point, 11 runs (spin-polarised): from 50 s to 5.2 min (both of those: 24 atoms, 24 k-points) on 16 vCPUs, summing to 29 min.", "r²SCAN+rVV10 single point, 5 runs (24 atoms, 24 k-points, spin-polarised): 24 to 99 s each on 16 vCPUs, summing to 5.9 min.", "UppASD, classical Heisenberg Monte Carlo temperature scan with the model's ground state and spin waves (2 spins and 11 couplings per cell, supercells of some thousands of spins): 21 s on 16 vCPUs (Intel Xeon).", "Together these used 9.3 vCPU-hours."]}}